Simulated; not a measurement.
{"formula": "Sr2GaAlSe5", "space_group": "Cmc2_1", "property": "point defect", "of": {"defect": "Si on Ga's site"}, "method": {"name": "HSE06 supercell at one k-point, with the atoms held where r²SCAN+rVV10 left them after a search in PBEsol, and corrected for its size", "program": "VASP 6.6.1, with our DFT code for the band gap and the permittivities, and pydefect 0.10.1 for the correction"}, "notes": ["Charges from +1 to −1 were calculated, in a supercell of 54 atoms whose images lie 11.0 Å apart. There, at one mean-value k-point, away from Γ, VASP relaxed twelve defect structures with PBEsol, and then, with r²SCAN+rVV10, the best at each charge that the defect held. A relaxation stops, often at its first step in the second functional, once it is predicted to gain under 4 meV more in the first or 8 meV in the second, and that gain is counted. One that runs out of steps may have up to 50 meV left. The size correction (after Kumagai and Oba) uses a static permittivity of 12.5 to 16.3 by axis.", "Only the nearest neighbours are listed, so longer bonds may be left out.", "The remaining notes are on the crystal's structure and ground state.", "The gap in r²SCAN+rVV10 is typically 20 to 30% too narrow, by our tests."], "caution": "Some of these results are doubtful; see the notes after them.", "structure": {"cell": {"a": 3.889, "b": 18.713, "c": 12.404}, "sites": [["Sr", "4a", 0, 0.1156, 0], ["Sr", "4a", 0, 0.1231, 0.3794], ["Ga", "4a", 0, 0.4371, 0.2329], ["Al", "4a", 0, 0.2265, 0.6575], ["Se", "4a", 0, 0.0429, 0.6222], ["Se", "4a", 0, 0.2835, 0.0216], ["Se", "4a", 0, 0.3114, 0.2926], ["Se", "4a", 0, 0.3525, 0.687], ["Se", "4a", 0, 0.4956, 0.4007]], "relaxed_in": "r²SCAN+rVV10", "starting_structure": "a calculated one from the Alexandria database"}, "values": {"host_band_gap_eV": 2.27, "stable_charges": [1, -1], "further_charges_may_be_stable": true, "transition_levels": [{"charges": "+1/-1", "above_valence_band_eV": 2.18, "below_conduction_band_eV": 0.09}]}, "ground_state": {"method": "r²SCAN+rVV10", "program": "our DFT code", "energy_above_hull_meV_per_atom": 67, "magnetic_order": "none"}, "notes_on_the_results": {"notes": ["VASP then ran HSE06 on four of the defect's structures and on the perfect cell, with the atoms held. Those are the states that were stable in r²SCAN or might become so, and the hybrid hasn't tested any other charge. The valence-band top is the perfect cell's highest level, moved by r²SCAN's step from its k-point to the true top, and the gap of 2.3 eV is HSE06's by our DFT code.", "As the Fermi level rises through the gap, the defect's charge goes from +1 to −1. (+1/−1) lies 2.18 eV above the valence-band top and 0.09 eV below the conduction-band bottom. It takes more than one electron at once, but there the charge 0 lies 0.06 eV higher by a hydrogen-like estimate, so near that a negative U isn't shown.", "Counting from the valence-band top, the study from r²SCAN+rVV10's energies, in the same gap, has (+1/−1) at 2.16 eV.", "At a charge of +1, it has 4 Se at 2.24 to 2.31 Å, where Ga had 4 Se at 2.35 to 2.46 Å. At a charge of −1, it has 3 Se at 2.36 to 2.44 Å, where Ga had 4 Se at 2.35 to 2.46 Å (of which 1 Se is now 4.07 Å away), and lies 1.3 Å off the site.", "The level (+1/−1) lies so near the conduction-band bottom that the charge −1 may not be stable."], "on_the_method": {"known_error": "Twenty donors' levels were 0.13 eV from measured ones on average, but the eight deeper than 0.1 eV were 0.3 off and the worst 1.2."}}, "run_times": {"this_property": ["Our DFT code, r²SCAN single point, 2 runs (18 atoms): 13 s (20 k-points) and 39 s (80 k-points) on 4 vCPUs (AMD EPYC).", "Our DFT code, r²SCAN single point with band energies (18 atoms, 20 k-points, bands at 48 k-points): 17 s on 16 vCPUs (AMD EPYC).", "Our DFT code, r²SCAN single point with band energies, 2 runs (18 atoms): 20 s (20 k-points, bands at 8 k-points) and 31 s (81 k-points, bands at 4 k-points) on 4 vCPUs (AMD EPYC).", "Our DFT code, HSE06 single point with band energies (18 atoms, 20 k-points, bands at 1 k-point): 3.3 min on 16 vCPUs (AMD EPYC).", "Our DFT code, r²SCAN DFPT Γ-point phonons, permittivity and Born charges with their ground state (18 atoms, 40 k-points, further k-points of its own for the field's response): 2.8 min on 16 vCPUs (AMD EPYC).", "pydefect, finite-size charge corrections, 20 runs: 2 to 4 s each on 4 vCPUs, summing to 56 s.", "Its runs, timed or not, include those on the perfect crystal, and the semilocal search for the defect's structures."]}}